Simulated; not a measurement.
{"formula": "ScZrNiRu", "space_group": "F-43m", "property": "plasma frequency and Fermi velocity", "method": {"name": "r²SCAN", "program": "The DFT code and BoltzTraP2 26.3.1", "known_error": "In our tests on 28 metals, its plasma frequencies missed the measured ones by 13% in the median and were mostly too high, most of all in the magnets Fe and FeSn, at 1.7 and 2.6 times the measured."}, "notes": ["BoltzTraP2 interpolated the bands from 396 irreducible k-points. The sums over the Fermi surface are at 300 K, without spin–orbit coupling, averaged over magnetic domains. The plasma frequency is Drude's, unscreened. All electrons are taken to have one mean free path λ, which isn't calculated. Correlations that make electrons heavier are left out.", "These are the figures of the magnetic order that is given, and can change much with that order."], "caution": "The crystal's structure or ground state is in some doubt; see the notes after the results.", "values": {"plasma_frequency_eV": 4.11, "rms_fermi_velocity_1e5_m_per_s": 4.23, "resistivity_times_mean_free_path_1e-16_ohm_m2": 12.9}, "structure": {"cell": {"a": 6.41}, "sites": [["Sc", "4a", 0, 0, 0], ["Zr", "4b", 0.5, 0.5, 0.5], ["Ni", "4c", 0.25, 0.25, 0.25], ["Ru", "4d", 0.75, 0.75, 0.75]], "relaxed_in": "r²SCAN", "starting_structure": "a calculated one from the Alexandria database"}, "ground_state": {"method": "r²SCAN", "program": "dft", "energy_above_hull_meV_per_atom": 52, "magnetic_order": "antiferromagnetic"}, "notes_on_the_results": {"notes": ["On their own k-mesh, these sums have 0.60 states per eV and atom at the Fermi level.", "The remaining notes are on the crystal's structure and ground state.", "Only some starts reach its moments, and DFT often gives such a metal moments that the real one lacks, so this one's may not be real."]}, "run_times": {"this_property": ["r²SCAN single point with band energies, 5 runs (8 atoms, 1,728 k-points, spin-polarised): from 22 s (bands at 58 k-points) to 51 s (bands at 320 k-points) on 16 vCPUs (AMD EPYC), summing to 3.4 min.", "BoltzTraP2, band interpolation and Boltzmann transport, 3 runs (8 atoms, 10 bands): from 5 s (58 irreducible k-points) to 7 s (396 irreducible k-points) on 4 vCPUs (AMD EPYC), summing to 19 s.", "Together these used 55 vCPU-minutes."]}}